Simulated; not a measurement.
{"formula": "Rb2CrPu3O12", "space_group": "C2/m", "property": "Bader charges", "method": {"name": "r²SCAN+U (U = 1 eV on Cr and 1 eV on Pu), with Bader's analysis of the density", "program": "our DFT code", "known_error": "In our tests on over 100 crystals, our DFT code's and VASP's mean charges of an element differed by 0.01 e in the median, and by about 0.3 e at most, in perchlorates, where our DFT code's match a calculation with all the electrons."}, "notes": ["Sites are numbered by element in the order of the structure's list, and are given only where an element's atoms differ by 0.05 e or more.", "A Bader charge is not an oxidation state: in a salt it's usually smaller, and in an alloy it also counts how the atoms share the space.", "Our own script averages the atoms' charges, and gives any maximum of the density on a bond between two like atoms of a non-metal or metalloid to those atoms.", "The values leave out spin–orbit coupling.", "The remaining notes are on the crystal's structure and ground state.", "In our tests on oxides, the gap in r²SCAN with a U missed measured ones by 0.5 eV on average, and was about as often too wide as too narrow.", "With spin–orbit coupling a gap in r²SCAN+U is usually too narrow, so it needn't be nearer the real one than the gap without.", "r²SCAN+U can choose the wrong magnetic order, or give one to a crystal that really has none.", "With a U, an order of the d orbitals can distort a crystal far more than it really does."], "caution": "The crystal's structure or ground state is in some doubt; see the notes after the results.", "values": {"mean_charges_e": {"Rb": 0.92, "Cr": 1.98, "Pu": 2.72, "O": -1.0}, "charges_of_unlike_sites_e": {"Pu1": 2.6, "Pu2": 2.78, "O1": -0.99, "O2": -1.03, "O3": -0.98, "O4": -1.01}, "mean_basin_volumes_Å3": {"Rb": 30.5, "Cr": 7.4, "Pu": 13.9, "O": 15.9}}, "structure": {"cell": {"a": 12.468, "b": 7.839, "c": 7.204, "beta": 120.37}, "sites": [["Rb", "4i", 0.373, 0, 0.6503], ["Cr", "2a", 0, 0, 0], ["Pu", "2c", 0, 0, 0.5], ["Pu", "4e", 0.25, 0.25, 0], ["O", "4i", 0.0643, 0, 0.312], ["O", "4i", 0.3225, 0, 0.0465], ["O", "8j", 0.1184, 0.1796, 0.0524], ["O", "8j", 0.1442, 0.2045, 0.6919]], "relaxed_in": "r²SCAN+U (U = 1 eV on Cr and 1 eV on Pu)", "starting_structure": "a calculated one from the Alexandria database"}, "ground_state": {"method": "r²SCAN+U", "program": "our DFT code", "energy_above_hull_meV_per_atom": 212, "magnetic_order": "ferromagnetic"}, "notes_on_the_results": {"notes": ["The remaining notes are on the crystal's structure and ground state.", "The crystal's relaxation began in space group R-3m with 18 atoms in the primitive cell, and didn't keep that symmetry.", "The ground state's moments on plutonium are the spins alone, without the orbital moments that spin–orbit coupling brings. The real moments on plutonium, and their order, may be quite different, or they may vanish.", "The gap depends on the magnetic order: on the k-points of the final runs in r²SCAN+U, an order with opposed spins at +9.4 meV per Cr or Pu atom has a gap about 0.4 eV wider than the given order's."]}, "run_times": {"this_property": ["Our DFT code, r²SCAN+U single point with Bader charges (18 atoms, 5×5×5 k-mesh, spin-polarised): 70 s on 16 vCPUs (Intel Xeon)."]}}